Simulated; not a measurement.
{"defect": "a dangling bond on O, backed by two Al", "passivant": "F in place of the O", "place": "1.3 Å into the amorphous Al₂O₃ from interface 1, monolayer WSe₂ under amorphous Al₂O₃", "stack": "amorphous Al₂O₃ on monolayer WSe₂", "series": ["one dangling bond's passivants (at H215, a dangling bond on O, backed by two Al) in a stack of amorphous Al₂O₃ on monolayer WSe₂, by the passivant", "F in place of the O on the dangling bonds in a stack of amorphous Al₂O₃ on monolayer WSe₂"], "model": "The clean cell has 220 atoms and is 13.2 × 11.4 Å in the plane. It repeats 6 Å of monolayer WSe₂ and 13 Å of amorphous Al₂O₃, with no vacuum. The periodic stack alternates unstrained monolayer WSe₂ with amorphous Al₂O₃, whose outermost O atoms are 11 Å apart, across van der Waals gaps. The oxide's faces have 2.7 H atoms per nm², in six hydroxyl groups and one water molecule that is bound to Al. The oxide was melted and quenched alone, between flat walls, on the learned potential NEP89, and then annealed on the learned potential PET-MAD, while a restraint kept the film from polarising along the normal. This one was chosen from 8 that r²SCAN+rVV10 relaxed, by their energies, gaps, built-in fields and odd coordinations. r²SCAN+rVV10 aged it by keeping whichever of 126 local disturbances lowered it, and relaxed its atoms and its period. It is one model of many possible local structures.", "method": "Plane-wave PAW DFT in our DFT code, with waves that fade out about a cutoff of 510 eV and end at 561, the one k-point (¼, ¼, ¼) and 0.01 eV of Gaussian smearing. The meta-GGA r²SCAN and the screened hybrid HSE06 each relaxed all the atoms, at a fixed lattice. In this stack r²SCAN has rVV10 and HSE06 has D3(BJ), and the others have no dispersion. In the model that corrects for periodic images, the sheet has its bulk crystal's permittivities over one layer's spacing, and a further 0.6 Å of vacuum, with smoothed edges, parts it from the insulator on each side. That width was fitted to the far atoms' potentials in 58 charged states of such stacks with glasses, and in five with h-BN. The learned potential PET-MAD, which knows no charge, relaxed 21 starts of the bare defect and 12 with the passivant, and proposed their forms. Rough neutral single points, and then the relaxed states' orbitals, suggested which charges could be stable with the Fermi level between about -1.6 and 3.0 eV on HSE06's scale below. No charge past ±4 was tried, nor past ±2 in a cell that differs from the clean one only by an O atom or an added H. r²SCAN relaxed the likeliest forms, and any that were built by rule, with the charge 0 or −1 when bare and 0 with the passivant. For the bare neutral, HSE06 also had three starts with the O pushed 0.45 Å aside. HSE06 relaxed the lowest of them, and further starts. Each charge's lowest state was then solved again with a free spin and a search for lower electronic states. A charge counts only if it stays at the defect, and its periodic images are removed by this study's own solution of Komsa and Pasquarello's model for layered dielectrics. The single points are only of the charges that HSE06 holds. So small a cell can't show a shallow level. A layer's band edges are calculated apart, in the same functional on a k-mesh, and lined up by the potential at its inner atoms. They are the bulk material's, and lack a thin layer's confinement, though a monolayer's are those of the lone sheet. A crystal's have r²SCAN's shift from spin–orbit coupling, which nothing else has, and a glass's lie in the tails of its bands. No energy has vibrations or temperature.", "known_errors": "Against 10 measured activation energies of H₂'s reaction with dangling bonds and of the H's loss, with zero-point terms, HSE06 was 0.35 eV off on average (16% of their size). That missed our marks, but beat predicting no change between like cases. The others' mean misses were: HISS 0.36 eV (17%), r²SCAN 0.39 eV (18%). At the Si and Ge of a channel, its barriers counted from H₂ in the gas were on average 0.33 eV too low (21%), and its energies to free an H atom 0.48 eV too high (18%). Some of the measured barriers count from H₂ dissolved in the oxide, which could move that first error by 0.1 eV (6%) either way. Those are all in Si, SiGe, SiC or SiO₂, and no other material's, passivant's or step's energy was checked. r²SCAN's anharmonic X–H stretches were on average 2.6% from 12 measured ones, some of them on free surfaces. That failed our check, as it did no better between like cases than predicting no change. Against 10 measured levels of dangling bonds at Si and SiC under SiO₂, HSE06 was 0.58 eV off on average (28% of the gap). That failed our check, as it did no better between like cases than predicting no change. On Si its +1/0 levels were on average 0.31 eV too low (28%), and its 0/−1 levels 0.13 eV too high (12%). On SiC those of a C adatom over a second-layer C, which may not be the measured centre, were 2.01 eV too high (62%). Against 46 measured levels of main-group defects in bulk crystals, placed in the middle of such stacks' channels, HSE06 gave a value for 43, and was 0.13 eV off on average (7% of the gap). That missed our marks, but beat predicting no change between like cases. Against 24 measured levels of transition metals placed likewise, HSE06 was 0.18 eV off on average (13% of the gap). That passed our check. Against 9 measured levels in insulators, which are less surely assigned, HSE06 gave a value for 7, and was 0.54 eV off on average (8% of the insulator's calculated gap), mostly too low. That missed our marks, but beat predicting no change between like cases. Against 36 measured valence offsets at insulators, HSE06 was 0.73 eV off on average (36% of their size), mostly too low. That missed our marks, but beat predicting no change between like cases. HSE06's isotropic hyperfine couplings were a median of 22% from 9 measured ones. That missed our marks, but beat predicting no change between like cases. A 4×4 k-mesh moved r²SCAN's formation energies of seven defects by up to 0.03 eV (about 1%) in a stack on Si that is 12 Å wide, and a Si vacancy's by 0.18 eV (about 5%) in one of 11 Å. The search for forms had one round unless the method says two, and it can miss a lower one, above all in a glass. After one round, a harder search put some charge over 0.1 eV lower in r²SCAN in 18 of 70 random defects, by 0.55 eV on average (19% of those formation energies) and up to 1.3. After two, a third round did so in 8 of 50 others, by 0.47 eV on average (23% of those formation energies) and up to 1.0. A state with fewer than two unpaired electrons had our DFT code's light search for lower electronic states, and its standard one lowered none of 180 such states. In 139 defects, VASP's r²SCAN levels on the same structures differed by 0.02 eV on average (0.8% of the first layer's HSE06 gap). In 73 cases drawn at random, a wider search from another seed found a passivated form over 0.1 eV lower in r²SCAN for 21, by up to 3.44 eV (74% of its binding energy). In 69 cases, VASP's r²SCAN binding energy on the same structures differed by 0.03 eV on average (0.5%).", "notes": ["Where a charge has rebonded, that goes into its binding and reaction energies too.", "Bare: In HSE06's charge −1 every held start rebonded, so that the defect left the site at which it was made, or spread into the glass.", "Bare: In HSE06's charge −1 one of the stack's own H atoms has left its bond (O154–H214), which makes another defect. Its energy and levels include that reaction.", "Bare: None of the other charges that were tried gave HSE06 a deep level in that range. This cell can't show a shallow level.", "Bare: The defect may have further levels in its own layer's wider gap, since a charge whose orbital lies in the bands of monolayer WSe₂ can't be kept on it here.", "With the passivant: No other charge was run, as no form had an orbital at the defect that could take one in that range. This cell can't show a shallow level.", "With the passivant: The defect may have further levels in its own layer's wider gap, since a charge whose orbital lies in the bands of monolayer WSe₂ can't be kept on it here."], "conventions": "Edges, levels and orbitals count from each functional's own valence edge of monolayer WSe₂, where that layer comes nearest to the bare defect. A built-in field makes that edge vary with depth, which moves any energy that changes the charge. A binding energy is what it takes to remove the passivant, and a reaction energy is negative where passivation gives energy off. An energy at an edge or at mid-gap has the Fermi level there in monolayer WSe₂, and each defect in its lowest held charge. Atoms keep their numbers in the clean stack, added ones follow those, and z runs across the layers. Each near atom is at its periodic image nearest the defect, so a bond may cross the cell's edge. An IAO charge is an atom's charge in our DFT code's intrinsic atomic orbitals.", "band_edges_eV": {"HSE06": {"monolayer WSe₂": {"valence": 0.0, "conduction": 1.75}, "amorphous Al₂O₃": {"valence": -2.4, "conduction": 3.04}}, "HISS": {"monolayer WSe₂": {"valence": 0.0, "conduction": 1.82}, "amorphous Al₂O₃": {"valence": -2.99, "conduction": 3.52}}, "TASK": {"monolayer WSe₂": {"valence": 0.0, "conduction": 1.49}, "amorphous Al₂O₃": {"valence": -1.88, "conduction": 4.24}}, "r²SCAN": {"monolayer WSe₂": {"valence": 0.0, "conduction": 1.41}, "amorphous Al₂O₃": {"valence": -1.74, "conduction": 2.56}}}, "reaction_energy_at_mid-gap_eV": {"exchanging atoms with F₂ molecules and O₂ molecules": {"HSE06": -0.88, "HISS": -1.02, "r²SCAN": -0.86}}, "effect on the gap of monolayer WSe₂": {"bare, it has the charge −1 across the gap, as a fixed charge or an ionised acceptor; with the passivant, it is neutral across the gap": ["HSE06", "HISS", "r²SCAN"]}, "lowest_held_charges_as_the_Fermi_level_rises_through_that_gap": {"bare": {"HSE06": ["−1"], "HISS": ["−1"], "TASK": ["−1"], "r²SCAN": ["−1"]}, "passivated": {"HSE06": ["0"], "HISS": ["0"], "r²SCAN": ["0"]}}, "charge_transition_levels_eV": {"bare": "No deep level was found.", "passivated": "No deep level was found."}, "agreement_of_the_functionals": {"all_give_the_reaction_with_the_elements_one_sign": true, "all_give_one_effect_on_the_gap": true}, "bare_at_mid-gap_in_HSE06": [{"charge": "−1", "net_spin_moment_mu_B": 0, "atoms": [{"atom": "O199", "bonds_angstrom": {"H214": 0.99, "Al54": 1.844, "Al109": 1.854}, "bond_angles_degrees": [95.2, 102.6, 103.6], "iao_charge": -0.81, "iao_charge_in_the_clean_stack": -0.78}, {"atom": "O154", "bonds_angstrom": {"Al55": 1.698, "Al97": 1.743}, "bond_angles_degrees": [114.7], "iao_charge": -0.96, "iao_charge_in_the_clean_stack": -0.79}, {"atom": "H214", "bonds_angstrom": {"O199": 0.99}, "iao_charge": 0.39, "iao_charge_in_the_clean_stack": 0.39}], "new_bonds_angstrom": {"O199–H214": 0.99}, "broken_bonds_angstrom": {"O154–H214": 1.74}, "largest_move_of_a_host_atom_angstrom": {"within 5 Å": 2.01, "beyond": 0.09}, "included_correction_for_periodic_images_eV": 0.12}], "passivated_in_HSE06": [{"charge": "0", "net_spin_moment_mu_B": 0, "atoms": [{"atom": "F221", "bonds_angstrom": {"Al54": 1.828, "Al109": 1.858}, "bond_angles_degrees": [98.0], "iao_charge": -0.5}], "new_bonds_angstrom": {"Al54–F221": 1.83, "Al109–F221": 1.86}, "largest_move_of_a_host_atom_angstrom": {"within 5 Å": 0.09, "beyond": 0.08}, "included_correction_for_periodic_images_eV": 0.0, "near_atoms_angstrom": {"F221": [0.0, 0.0, 0.0], "Al54": [0.97, -0.25, 1.53], "Al109": [-1.69, 0.06, 0.77], "O151": [-0.76, -0.41, 2.19], "O184": [-2.32, 1.51, -0.15], "O163": [1.21, 1.39, 2.13], "O203": [2.71, -0.23, 0.75], "O154": [-0.16, -2.89, 0.14], "O120": [-2.54, -1.53, 0.51], "H214": [-0.1, -3.06, -0.81], "Se27": [0.82, -1.0, -2.94], "O148": [-0.1, 3.22, 0.08], "O132": [1.38, -1.86, 2.36], "Al91": [1.12, 2.94, 1.2], "Se2": [-0.82, 1.86, -2.91], "Al65": [-1.72, 3.11, 0.61], "Al55": [1.24, -3.2, 1.19]}}], "higher_forms_with_the_passivant": {"charge 0": {"r²SCAN": [{"eV_higher": 0.09, "net_spin_moment_mu_B": 0, "new_bonds_angstrom": {"Se30–Al106": 2.63, "Al54–F221": 1.84, "Al109–F221": 1.88}, "broken_bonds_angstrom": {"Al106–O191": 2.55}}, {"eV_higher": 0.14, "net_spin_moment_mu_B": 0, "new_bonds_angstrom": {"Al51–O175": 1.78, "Al54–O172": 2.01, "Al109–F221": 1.72}, "broken_bonds_angstrom": {"Al51–O172": 2.85}}]}}, "run_times": ["r²SCAN relaxation in our DFT code, 5 runs (219 to 220 atoms): 133 to 824 s each on 16 vCPUs (AMD EPYC, Intel Xeon).", "search of the defect's forms with the learned potential PET-MAD, 2 runs (219 atoms): 181 to 502 s each on 16 vCPUs (Intel Xeon).", "r²SCAN single point with a search for lower states in our DFT code, 2 runs (219 to 220 atoms): 331 to 485 s each on 16 vCPUs (AMD EPYC, Intel Xeon).", "r²SCAN rough single points on the proposed forms in our DFT code, 3 runs (219 atoms): 39 to 176 s each on 16 vCPUs (Intel Xeon, Intel Xeon 6975P-C).", "HSE06 relaxation in our DFT code (220 atoms): 34 s on one H200.", "HSE06 single point with a search for lower states in our DFT code (220 atoms): 45 s on one H200.", "HSE06 relaxation in our DFT code, 3 runs (219 atoms): 797 to 4,387 s each on 16 vCPUs (AMD EPYC, Intel Xeon).", "HSE06 single point with a search for lower states in our DFT code (219 atoms): 1,163 s on 32 vCPUs (AMD EPYC 9755).", "HSE06 relaxation in our DFT code, 4 runs (219 atoms): 19 to 93 s each on one H100.", "HISS single point with a search for lower states in our DFT code (219 atoms): 1,545 s on 32 vCPUs (Intel Xeon).", "HISS single point with a search for lower states in our DFT code, 2 runs (219 to 220 atoms): 63 to 72 s each on one H100.", "TASK single point with a search for lower states in our DFT code, 2 runs (219 to 220 atoms): 304 to 326 s each on 16 vCPUs (AMD EPYC).", "r²SCAN relaxation in our DFT code, 3 runs (219 atoms): 15 to 18 s each on one H100.", "r²SCAN single point with a search for lower states in our DFT code (219 atoms): 20 s on one H100.", "HSE06 single point with a search for lower states in our DFT code (219 atoms): 40 s on one H100."]}